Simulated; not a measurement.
{"formula": "La3CrWO6S3", "space_group": "P6_3/m", "property": "shifts of the vibrations at Γ with pressure", "method": {"name": "harmonic modes at Γ, from force constants by displacements in r²SCAN, in cells with 2% less and more volume, with the shape and atoms relaxed, in the same magnetic order", "program": "The DFT code, with our own scripts for the modes and their slopes", "known_error": "We haven't tested a magnet's slopes against measurement, but in 14 insulators without moments, half of 62 measured slopes, all under 10 cm⁻¹ per GPa, were met within 0.4."}, "notes": ["A Grüneisen parameter is −d ln ν/d ln V, and a slope is that times the frequency over the bulk modulus, both at zero pressure and 0 K.", "In our tests, two codes' Grüneisen parameters differed by up to 0.15 for lines above 170 cm⁻¹, and mostly by up to 0.4 for those from 90 to 150, and none under 90 was compared. For a line near 90 cm⁻¹ that pressure softens fast, they were −5.9 and −4.4.", "Polar modes are taken at their transverse frequencies.", "The values leave out spin–orbit coupling.", "The remaining notes are on the crystal's structure and ground state.", "r²SCAN can choose the wrong magnetic order, or give one to a crystal that really has none."], "caution": "The crystal's structure or ground state is in some doubt; see the notes after the results.", "values": {"highest_mode_slope_cm-1_per_GPa": 2.8, "highest_mode_gruneisen_parameter": 0.4, "least_gruneisen_parameter_of_modes_from_50_cm-1": 0.4, "modes": [{"frequency_cm-1": 79, "symmetry": "Bg", "allowed_in": "neither Raman nor infrared", "gruneisen_parameter": 1.6, "slope_cm-1_per_GPa": 1.2, "kinetic_energy_and_motion": "La 49%, W 45%"}, {"frequency_cm-1": 83, "symmetry": "E2u", "allowed_in": "neither Raman nor infrared", "gruneisen_parameter": 4.9, "slope_cm-1_per_GPa": 3.7, "kinetic_energy_and_motion": "La 88%"}, {"frequency_cm-1": 95, "symmetry": "Ag", "allowed_in": "Raman", "gruneisen_parameter": 2.7, "slope_cm-1_per_GPa": 2.4, "kinetic_energy_and_motion": "La 93%"}, {"frequency_cm-1": 96, "symmetry": "Au", "allowed_in": "infrared", "gruneisen_parameter": 3.6, "slope_cm-1_per_GPa": 3.2, "kinetic_energy_and_motion": "S 41%, Cr 33%"}, {"frequency_cm-1": 96, "symmetry": "E2g", "allowed_in": "Raman", "gruneisen_parameter": 2.7, "slope_cm-1_per_GPa": 2.4, "kinetic_energy_and_motion": "La 86%"}, {"frequency_cm-1": 99, "symmetry": "Bu", "allowed_in": "neither Raman nor infrared", "gruneisen_parameter": 2.2, "slope_cm-1_per_GPa": 2.0, "kinetic_energy_and_motion": "La 94%"}, {"frequency_cm-1": 109, "symmetry": "E1u", "allowed_in": "infrared", "gruneisen_parameter": 2.0, "slope_cm-1_per_GPa": 2.0, "kinetic_energy_and_motion": "La 75%"}, {"frequency_cm-1": 113, "symmetry": "E2g", "allowed_in": "Raman", "gruneisen_parameter": 1.6, "slope_cm-1_per_GPa": 1.6, "kinetic_energy_and_motion": "La 65%, W 28%"}, {"frequency_cm-1": 117, "symmetry": "E1g", "allowed_in": "Raman", "gruneisen_parameter": 2.6, "slope_cm-1_per_GPa": 2.8, "kinetic_energy_and_motion": "La 95%"}, {"frequency_cm-1": 130, "symmetry": "Bg", "allowed_in": "neither Raman nor infrared", "gruneisen_parameter": 5.1, "slope_cm-1_per_GPa": 6.0, "kinetic_energy_and_motion": "O 50%, La 34%, W 16%; stretches La–O"}, {"frequency_cm-1": 133, "symmetry": "Au", "allowed_in": "infrared", "gruneisen_parameter": 4.2, "slope_cm-1_per_GPa": 5.1, "kinetic_energy_and_motion": "La 38%, O 35%, W 20%; stretches La–O"}, {"frequency_cm-1": 134, "symmetry": "E1u", "allowed_in": "infrared", "gruneisen_parameter": 2.1, "slope_cm-1_per_GPa": 2.5, "kinetic_energy_and_motion": "S 36%, La 30%, Cr 24%"}, {"frequency_cm-1": 150, "symmetry": "Bu", "allowed_in": "neither Raman nor infrared", "gruneisen_parameter": 2.8, "slope_cm-1_per_GPa": 3.9, "kinetic_energy_and_motion": "La 71%, O 20%; stretches La–O"}, {"frequency_cm-1": 153, "symmetry": "E1u", "allowed_in": "infrared", "gruneisen_parameter": 1.7, "slope_cm-1_per_GPa": 2.3, "kinetic_energy_and_motion": "La 41%, W 39%"}, {"frequency_cm-1": 166, "symmetry": "E2g", "allowed_in": "Raman", "gruneisen_parameter": 1.3, "slope_cm-1_per_GPa": 2.0, "kinetic_energy_and_motion": "La 46%, W 41%"}, {"frequency_cm-1": 167, "symmetry": "Ag", "allowed_in": "Raman", "gruneisen_parameter": 2.0, "slope_cm-1_per_GPa": 3.0, "kinetic_energy_and_motion": "La 77%, S 22%"}, {"frequency_cm-1": 193, "symmetry": "Ag", "allowed_in": "Raman", "gruneisen_parameter": 2.64, "slope_cm-1_per_GPa": 4.7, "kinetic_energy_and_motion": "S 69%, La 29%"}, {"frequency_cm-1": 194, "symmetry": "E1g", "allowed_in": "Raman", "gruneisen_parameter": 2.45, "slope_cm-1_per_GPa": 4.3, "kinetic_energy_and_motion": "O 97%; turns WO₆ groups"}, {"frequency_cm-1": 199, "symmetry": "E2u", "allowed_in": "neither Raman nor infrared", "gruneisen_parameter": 0.89, "slope_cm-1_per_GPa": 1.6, "kinetic_energy_and_motion": "Cr 66%, S 28%"}, {"frequency_cm-1": 217, "symmetry": "Bu", "allowed_in": "neither Raman nor infrared", "gruneisen_parameter": 1.04, "slope_cm-1_per_GPa": 2.1, "kinetic_energy_and_motion": "S 61%, Cr 30%"}, {"frequency_cm-1": 222, "symmetry": "E2u", "allowed_in": "neither Raman nor infrared", "gruneisen_parameter": 2.02, "slope_cm-1_per_GPa": 4.1, "kinetic_energy_and_motion": "O 83%; turns WO₆ groups"}, {"frequency_cm-1": 224, "symmetry": "Bu", "allowed_in": "neither Raman nor infrared", "gruneisen_parameter": 1.66, "slope_cm-1_per_GPa": 3.4, "kinetic_energy_and_motion": "S 67%"}, {"frequency_cm-1": 238, "symmetry": "E1u", "allowed_in": "infrared", "gruneisen_parameter": 1.82, "slope_cm-1_per_GPa": 4.0, "kinetic_energy_and_motion": "S 96%"}, {"frequency_cm-1": 240, "symmetry": "Au", "allowed_in": "infrared", "gruneisen_parameter": 1.71, "slope_cm-1_per_GPa": 3.7, "kinetic_energy_and_motion": "O 68%, W 20%; bends WO₆ groups"}, {"frequency_cm-1": 241, "symmetry": "E2g", "allowed_in": "Raman", "gruneisen_parameter": 1.96, "slope_cm-1_per_GPa": 4.3, "kinetic_energy_and_motion": "S 96%"}, {"frequency_cm-1": 248, "symmetry": "E1g", "allowed_in": "Raman", "gruneisen_parameter": 1.51, "slope_cm-1_per_GPa": 3.4, "kinetic_energy_and_motion": "S 97%"}, {"frequency_cm-1": 256, "symmetry": "Bg", "allowed_in": "neither Raman nor infrared", "gruneisen_parameter": 1.83, "slope_cm-1_per_GPa": 4.3, "kinetic_energy_and_motion": "O 71%; bends WO₆ groups"}, {"frequency_cm-1": 273, "symmetry": "Ag", "allowed_in": "Raman", "gruneisen_parameter": 1.79, "slope_cm-1_per_GPa": 4.5, "kinetic_energy_and_motion": "O 95%; turns WO₆ groups"}, {"frequency_cm-1": 273, "symmetry": "Bu", "allowed_in": "neither Raman nor infrared", "gruneisen_parameter": 1.22, "slope_cm-1_per_GPa": 3.0, "kinetic_energy_and_motion": "O 67%, S 19%; turns WO₆ groups"}, {"frequency_cm-1": 282, "symmetry": "E2u", "allowed_in": "neither Raman nor infrared", "gruneisen_parameter": 1.46, "slope_cm-1_per_GPa": 3.8, "kinetic_energy_and_motion": "S 68%, Cr 27%; stretches Cr–S"}, {"frequency_cm-1": 284, "symmetry": "E2g", "allowed_in": "Raman", "gruneisen_parameter": 1.1, "slope_cm-1_per_GPa": 2.8, "kinetic_energy_and_motion": "S 96%; stretches Cr–S"}, {"frequency_cm-1": 284, "symmetry": "Au", "allowed_in": "infrared", "gruneisen_parameter": 1.24, "slope_cm-1_per_GPa": 3.2, "kinetic_energy_and_motion": "Cr 53%, S 42%; stretches Cr–S"}, {"frequency_cm-1": 322, "symmetry": "E2u", "allowed_in": "neither Raman nor infrared", "gruneisen_parameter": 1.44, "slope_cm-1_per_GPa": 4.2, "kinetic_energy_and_motion": "O 97%; bends WO₆ groups"}, {"frequency_cm-1": 323, "symmetry": "Bg", "allowed_in": "neither Raman nor infrared", "gruneisen_parameter": 1.06, "slope_cm-1_per_GPa": 3.1, "kinetic_energy_and_motion": "S 91%"}, {"frequency_cm-1": 327, "symmetry": "Au", "allowed_in": "infrared", "gruneisen_parameter": 1.07, "slope_cm-1_per_GPa": 3.2, "kinetic_energy_and_motion": "O 76%, W 21%; bends WO₆ groups"}, {"frequency_cm-1": 332, "symmetry": "E1u", "allowed_in": "infrared", "gruneisen_parameter": 0.89, "slope_cm-1_per_GPa": 2.7, "kinetic_energy_and_motion": "Cr 48%, S 33%; stretches Cr–S"}, {"frequency_cm-1": 342, "symmetry": "Bu", "allowed_in": "neither Raman nor infrared", "gruneisen_parameter": 1.1, "slope_cm-1_per_GPa": 3.4, "kinetic_energy_and_motion": "Cr 56%, S 44%; stretches Cr–S"}, {"frequency_cm-1": 343, "symmetry": "Ag", "allowed_in": "Raman", "gruneisen_parameter": 0.93, "slope_cm-1_per_GPa": 2.9, "kinetic_energy_and_motion": "S 97%; stretches Cr–S"}, {"frequency_cm-1": 346, "symmetry": "Bg", "allowed_in": "neither Raman nor infrared", "gruneisen_parameter": 0.92, "slope_cm-1_per_GPa": 2.9, "kinetic_energy_and_motion": "O 70%, W 21%; bends WO₆ groups"}, {"frequency_cm-1": 349, "symmetry": "E1g", "allowed_in": "Raman", "gruneisen_parameter": 1.24, "slope_cm-1_per_GPa": 4.0, "kinetic_energy_and_motion": "O 97%; bends WO₆ groups"}, {"frequency_cm-1": 380, "symmetry": "E1u", "allowed_in": "infrared", "gruneisen_parameter": 0.86, "slope_cm-1_per_GPa": 3.0, "kinetic_energy_and_motion": "O 72%; bends WO₆ groups"}, {"frequency_cm-1": 426, "symmetry": "E2g", "allowed_in": "Raman", "gruneisen_parameter": 0.88, "slope_cm-1_per_GPa": 3.5, "kinetic_energy_and_motion": "O 88%; bends WO₆ groups"}, {"frequency_cm-1": 471, "symmetry": "E2g", "allowed_in": "Raman", "gruneisen_parameter": 0.66, "slope_cm-1_per_GPa": 2.8, "kinetic_energy_and_motion": "O 98%; bends WO₆ groups"}, {"frequency_cm-1": 503, "symmetry": "E1u", "allowed_in": "infrared", "gruneisen_parameter": 0.74, "slope_cm-1_per_GPa": 3.4, "kinetic_energy_and_motion": "O 90%; bends WO₆ groups"}, {"frequency_cm-1": 504, "symmetry": "E2u", "allowed_in": "neither Raman nor infrared", "gruneisen_parameter": 0.9, "slope_cm-1_per_GPa": 4.2, "kinetic_energy_and_motion": "O 100%; stretches W–O antisymmetrically"}, {"frequency_cm-1": 543, "symmetry": "E1g", "allowed_in": "Raman", "gruneisen_parameter": 0.78, "slope_cm-1_per_GPa": 3.9, "kinetic_energy_and_motion": "O 100%; stretches W–O antisymmetrically"}, {"frequency_cm-1": 546, "symmetry": "Ag", "allowed_in": "Raman", "gruneisen_parameter": 0.51, "slope_cm-1_per_GPa": 2.5, "kinetic_energy_and_motion": "O 100%; bends WO₆ groups"}, {"frequency_cm-1": 573, "symmetry": "Au", "allowed_in": "infrared", "gruneisen_parameter": 0.82, "slope_cm-1_per_GPa": 4.3, "kinetic_energy_and_motion": "O 98%; stretches W–O antisymmetrically"}, {"frequency_cm-1": 581, "symmetry": "Bu", "allowed_in": "neither Raman nor infrared", "gruneisen_parameter": 0.5, "slope_cm-1_per_GPa": 2.6, "kinetic_energy_and_motion": "O 99%; bends WO₆ groups"}, {"frequency_cm-1": 585, "symmetry": "E1u", "allowed_in": "infrared", "gruneisen_parameter": 0.63, "slope_cm-1_per_GPa": 3.4, "kinetic_energy_and_motion": "O 95%; stretches W–O antisymmetrically"}, {"frequency_cm-1": 601, "symmetry": "Bg", "allowed_in": "neither Raman nor infrared", "gruneisen_parameter": 0.69, "slope_cm-1_per_GPa": 3.8, "kinetic_energy_and_motion": "O 97%; stretches W–O antisymmetrically"}, {"frequency_cm-1": 632, "symmetry": "E2g", "allowed_in": "Raman", "gruneisen_parameter": 0.48, "slope_cm-1_per_GPa": 2.8, "kinetic_energy_and_motion": "O 92%; stretches W–O antisymmetrically"}, {"frequency_cm-1": 766, "symmetry": "Bu", "allowed_in": "neither Raman nor infrared", "gruneisen_parameter": 0.41, "slope_cm-1_per_GPa": 2.9, "kinetic_energy_and_motion": "O 100%; stretches W–O symmetrically"}, {"frequency_cm-1": 770, "symmetry": "Ag", "allowed_in": "Raman", "gruneisen_parameter": 0.4, "slope_cm-1_per_GPa": 2.8, "kinetic_energy_and_motion": "O 100%; stretches W–O symmetrically"}], "bulk_modulus_GPa": 109, "percent_change_of_axes_for_1_percent_of_volume": {"a": 0.33, "c": 0.35}}, "structure": {"cell": {"a": 9.455, "c": 5.553}, "sites": [["La", "6h", 0.4081, 0.0889, 0.25], ["Cr", "2b", 0, 0, 0], ["W", "2c", "1/3", "2/3", 0.25], ["O", "12i", 0.1631, 0.5284, 0.0265], ["S", "6h", 0.0442, 0.8199, 0.25]], "relaxed_in": "r²SCAN", "starting_structure": "a calculated one from the Materials Project"}, "ground_state": {"method": "r²SCAN", "program": "dft", "energy_above_hull_meV_per_atom": 0, "magnetic_order": "antiferromagnetic"}, "notes_on_the_results": {"notes": ["A separate calculation of its harmonic spectrum, by frozen waves, found no imaginary mode at its own wavevectors.", "The remaining notes are on the crystal's structure and ground state.", "Without a U, the gap in r²SCAN of a compound with moments on an open d shell can be several times too narrow."]}, "run_times": {"this_property": ["r²SCAN relaxation in a fixed cell, 5 runs (28 atoms, 112 k-points, spin-polarised): from 20 s (1 step) to 58 s (5 steps) on 16 vCPUs (AMD EPYC), summing to 3.7 min.", "r²SCAN finite-difference Γ-point phonons with their ground state, 3 runs (28 atoms, 45 k-points, spin-polarised): 11 to 13 min each on 16 vCPUs (AMD EPYC), summing to 36 min.", "Together these used 11 vCPU-hours."]}}